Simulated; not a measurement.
{"formula": "KBiW2O8", "space_group": "C2/c", "property": "large polarons", "method": {"name": "r²SCAN, by Fröhlich's model and Feynman's solution of it, from the band masses, the Born charges and the vibrations at Γ", "program": "dft", "known_error": "In our tests on six simple semiconductors and halides, the electrons' coupling lay within 20% of the value that follows from measurements in five (listed by Devreese, arXiv:cond-mat/0004497) and was half of it in CuCl (whose measured phonon we took from memory), and holes, edges of d or f bands and compounds of Pb, Bi or Po weren't tested."}, "notes": ["Spin–orbit coupling is left out. Where an edge is made of the levels of Bi or W, other than s levels, it can change that carrier's mass severalfold, and the other values change with the mass.", "Masses are in electron masses, at the polar phonons' energy from each band edge, and α is the Fröhlich coupling. The model leaves out short-range forces, which can trap a carrier whatever its α.", "Here k is in the reciprocal vectors of the cell that is given.", "The remaining notes are on the crystal's structure and ground state.", "With spin–orbit coupling a gap in r²SCAN is usually too narrow, so it needn't be nearer the real one than the gap without."], "values": {"electron_frohlich_coupling": 4.19, "electron_polaron_binding_meV": 233, "electron_polaron_mass_m_e": 5.3, "hole_frohlich_coupling": 3.24, "hole_polaron_binding_meV": 176, "hole_polaron_mass_m_e": 2.5, "mean_longitudinal_polar_phonon_meV": 52}, "structure": {"cell": {"a": 10.845, "b": 10.626, "c": 7.624, "beta": 131.11}, "sites": [["K", "4e", 0, 0.2053, 0.25], ["Bi", "4e", 0, 0.777, 0.25], ["W", "8f", 0.1945, 0.5007, 0.7342], ["O", "8f", 0.0214, 0.3941, 0.9741], ["O", "8f", 0.1301, 0.0817, 0.6863], ["O", "8f", 0.1903, 0.4308, 0.4432], ["O", "8f", 0.2244, 0.1547, 0.1341]], "relaxed_in": "r²SCAN", "starting_structure": "a calculated one from the Materials Project"}, "ground_state": {"method": "r²SCAN", "program": "dft", "energy_above_hull_meV_per_atom": 0, "magnetic_order": "none"}, "notes_on_the_results": {"notes": ["ε∞ is 4.81 and ε₀ is 31.6, and 1/ε∞ − 1/ε₀, as a mean over directions, is 0.176. The longitudinal polar modes that screen most lie between 18 and 111 meV. One mean stands for them only roughly.", "Electrons, at the zone-boundary point k = (0.5, 0.5, 0): the conductivity mass is 1.6, and α uses ⟨√m⟩² = 1.9. Summed over the polar modes, α is 4.19, and with a mean phonon of 52 meV the length √(ħ/2mω) is 6.2 Å. The polaron is bound by 233 meV, and its mass is 5.3. With the band's anisotropy, the coupling adds to the polaron's mass, to first order, as α = 5.04 would in a round band. By direction and band, the masses run from about 0.78 to 5.2 or more, so one mass stands for them only roughly.", "Holes, at a point near k = (0, 0.5, 0): the conductivity mass is 1.1, and α uses ⟨√m⟩² = 1.1. Summed over the polar modes, α is 3.24, and with a mean phonon of 52 meV the length √(ħ/2mω) is 8.0 Å. The polaron is bound by 176 meV, and its mass is 2.5. With the band's anisotropy, the coupling adds to the polaron's mass, to first order, as α = 3.68 would in a round band. By direction and band, the masses run from about 0.63 to 3.5 or more, so one mass stands for them only roughly.", "Each band within 0.12 eV of an edge is calculated out to 0.4 Å⁻¹ from it, and interpolated smoothly between the calculated directions. The conductivity mass is from the carriers' mean squared speed in those bands, by Boltzmann's weights. Their kT is set to two fifths of the phonons' energy, so that a parabolic band's current would be carried at that energy.", "For the coupling and the range of masses, a band is taken as a parabola in each direction, which understates α and the polaron's mass where it flattens further out. Where it doesn't reach the phonons' energy, the parabola is fitted where it comes nearest to that, and is rough. In the coupling, a split-off band counts by its Boltzmann factor at 300 K, or is left out if it's over 0.04 eV away and flat in some direction. A polaron's mass is the conductivity mass times the factor that Feynman's whole solution gives for the ellipsoid that best fits its band.", "The remaining notes are on the crystal's structure and ground state.", "Without spin–orbit coupling, a wide gap in r²SCAN of an oxide of Bi is typically within about 10% of the measured edge of absorption."]}, "run_times": {"this_property": ["r²SCAN DFPT Γ-point phonons, permittivity and Born charges with their ground state (24 atoms, 3×3×3 k-mesh, further k-points of its own for the field's response): 64 s on 16 vCPUs (AMD EPYC).", "r²SCAN single point with band energies, 2 runs (24 atoms, 3×3×3 k-mesh): 22 s (bands at 189 k-points) and 22 s (bands at 196 k-points) on 16 vCPUs (AMD EPYC).", "Together these used 29 vCPU-minutes."]}}